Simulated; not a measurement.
{"film": "amorphous Ga₂O₃", "defect": "an oxygen vacancy", "method": "Plane-wave PAW DFT in VASP 6.6.1, with the potentials In_d, Ga_d_GW, Zn, O and H, at 450 eV, in a periodic amorphous cell of about 72 metal atoms, made self-consistent at the one k-point (¼, ¼, ¼). Each run begins with a rough one in PBEsol, which in a charged cell gives a BRMIX warning, as it starts from neutral atoms. Every run is a single point at a structure that r²SCAN relaxed in our DFT code, in a cell that a learned potential had quenched. A defect's structure is a minimum from a search about one site. It needn't be the lowest there, nor its charge the stable one. The cell has one defect for about 100 O, and a uniform background cancels any charge. Its O are matched to the perfect film's by the least movement, which also names any vacant site, and a distance from the defect is from the nearest of that site and its H. r²SCAN and LAK are meta-GGAs, and HSE06 is a screened hybrid. A quadrupole coupling, as NMR sees it, is C_Q = eQV_zz/h, where V_zz is the largest principal value in size of the electric field gradient at the nucleus, with the atoms at rest and no spin. η is that tensor's asymmetry, from 0 to 1, and near 1 the sign of C_Q means little. Q is 2.85783 for ²H, −25.58 for ¹⁷O, 772 for ¹¹⁵In, 107 for ⁷¹Ga and 122 for ⁶⁷Zn, in mb (Pyykkö, Mol. Phys. 116, 1328, 2018), the last good to 8%. The cores are frozen, so their polarisation is left out. The atoms described are any H, any hydroxyl's O, the nearest metal to any H on metal and, where electrons are trapped, the nearby metal or pair of metals whose spheres gain most s electrons in r²SCAN. Beside an H, those must also match the metals that hold the electrons in our DFT code. If that leaves no O or no metal, the most changed one is added, which is that within 4 Å whose 1s level the defect moves most, up or down. In, Ga and Zn count as bonded to O within 2.65, 2.35 and 2.5 Å, and to H within 2.45, 2.2 and 2.25, and H to O within 1.3.", "film's_making": "The film is modelled by 8 cubic, periodic and stoichiometric cells of 180 atoms, with no surface and no hydrogen of their own. A learned potential cooled each from a melt, at 10 K/ps from 1,900 to 700 K, at no pressure. r²SCAN relaxed the cells to zero pressure, though a cube keeps a shear stress of about 1 GPa, and aged them: it put a vacancy (neutral, and +2) or a proton at each O, or a hydride beside each metal atom, relaxed, undid that and relaxed again, and kept any form that was over 0.04 eV lower with no O–O or metal–metal bond. A wider search can still find lower ones. A sputtered or ALD film isn't made so, and its structure may differ.", "known_errors": "Against PySCF's r²SCAN with all electrons in 11 small molecules, the gradients at In, Ga and Zn were on average 10 to 12% too small with the usual potentials, and 2 to 4% with semicore ones, which free the next s and p shells. With either they were about 4% too small at O, and 3% too large at H. In four cells of amorphous InGaZnO₄, semicore potentials raised In's by 10%, Ga's by 9% and Zn's by 4%. No value here is corrected for that. In five defects' cells with the usual potentials, a cutoff of 600 eV or four k-points moved an element's in r²SCAN by under 1% on average. No larger cell was tried, and no second code has repeated a film.", "lab_check": "Against seven measured couplings of Zn, Ga and O in crystalline oxides and hydroxides, r²SCAN's median miss was 20%, which misses our bar of 15%, LAK's 20% and HSE06's 18%. r²SCAN's were 20 to 26% too small at three Ga, 43% at the one Zn, and up to 17% too large at three O. With semicore potentials, which we tried afterwards, its median miss was 18%. We found none at In or H, or in a film.", "series": "Quadrupole couplings: oxygen vacancies in amorphous Ga₂O₃", "cell": {"name": "cell 7, site 179", "atoms_with_no_defect": "Ga72 O108", "side_Å": 12.8, "film's_density_g/cm³": 5.26}, "charge": "0", "metals_about_the_vacant_site_in_the_perfect_film": "Ga4", "atoms_within_4_Å_of_the_defect_or_described_below,_by_their_numbers_in_this_cell,_xyz_in_Å": "the vacant site: 0.00 0.00 0.00; O 115: -0.96 -0.48 0.96; Ga 35: 0.91 -1.14 1.37; Ga 53: 0.90 1.86 0.08; O 170: 1.65 0.57 1.15; Ga 27: -2.13 0.81 0.27; Ga 12: 0.51 -0.36 -2.21; O 143: 0.84 1.34 -1.74; O 97: -0.73 2.33 0.70; O 172: 1.75 -1.35 -1.26; O 142: -1.27 -0.80 -2.08; O 73: 0.52 -2.80 0.64; Ga 71: -1.43 -0.22 2.78; O 138: -2.50 1.81 -1.25; O 135: 0.18 -1.50 3.03; O 90: -3.51 -0.54 -0.03; Ga 41: 1.30 -3.17 -0.96; O 176: -2.73 1.21 2.02; Ga 38: 3.49 0.19 1.10; O 116: -0.25 0.99 3.53; O 118: 3.02 -1.59 1.38; O 102: 2.36 2.91 -0.34; Ga 20: -0.65 2.68 2.57; Ga 40: -1.44 -2.61 -2.44; Ga 22: -2.63 0.71 -2.81", "about_this_form": ["The perfect film here is a lower form of the cell, to which the search for this defect led.", "Ga 12 gains under 0.2 e of Bader charge in our DFT code's r²SCAN, or a tenth of the two trapped electrons, so it isn't counted as sharing them."], "nuclei": [{"nucleus": "¹⁷O of atom 90", "is": "the most changed O within 4 Å", "neighbours_(and_how_many_O_each_metal_has)": "Ga at 1.87 Å (4 O), Ga at 1.91 Å (3 O), Ga at 1.95 Å (5 O)", "from_the_defect_Å": 3.55, "in_the_perfect_film": "Ga at 1.84 Å (4 O), Ga at 1.92 Å (4 O), Ga at 1.95 Å (4 O)", "moved_from_there_Å": 1.68, "in_the_perfect_film_in_r²SCAN": {"C_Q_MHz": 6.74, "η": 0.23}, "C_Q_MHz": {"r²SCAN": 5.48, "LAK": 5.11, "HSE06": 5.67}, "η": {"r²SCAN": 0.54, "LAK": 0.59, "HSE06": 0.53}}, {"nucleus": "⁷¹Ga of atom 12", "is": "a metal that gains s electrons but holds little of the trapped ones", "neighbours": "O at 1.80, 1.83, 1.85 and 1.88 Å; nearest metal Ga at 2.90 Å", "from_the_defect_Å": 2.29, "in_the_perfect_film": "O at 1.84, 1.87, 1.88, 1.99 and 2.03 Å; nearest metal Ga at 2.98 Å", "moved_from_there_Å": 0.3, "s_electrons_gained_in_r²SCAN": 0.04, "in_the_perfect_film_in_r²SCAN": {"C_Q_MHz": -13.8, "η": 0.15}, "C_Q_MHz": {"r²SCAN": 14.4, "LAK": 14.4, "HSE06": 14.8}, "η": {"r²SCAN": 0.76, "LAK": 0.76, "HSE06": 0.77}}], "other_atoms_within_4_Å": {"columns": "the atom (and its neighbours), its distance from the defect in Å, C_Q in MHz in the perfect film in r²SCAN, the same here in r²SCAN, LAK and HSE06, and η here in r²SCAN", "rows": ["O 115 (Ga3) 1.44 6.62 5.17 4.93 5.29 0.04", "Ga 35 (5 O) 2.00 -16.2 19.1 19.3 19.7 0.99", "Ga 53 (4 O, was 5 O) 2.06 23.4 -20.5 -20.5 -21.3 0.99", "O 170 (Ga3) 2.09 3.38 5.19 4.89 5.33 0.23", "Ga 27 (5 O) 2.29 -9.3 -19.4 -19.6 -20.2 0.25", "O 143 (Ga3, was Ga4) 2.35 2.64 4.52 4.29 4.65 0.17", "O 97 (Ga3) 2.54 2.57 4.05 3.86 4.18 0.57", "O 172 (Ga3) 2.55 4.72 4.39 4.18 4.47 0.39", "O 142 (Ga3) 2.56 5.74 5.45 5.18 5.60 0.34", "O 73 (Ga3) 2.92 5.04 5.83 5.44 6.06 0.30", "Ga 71 (5 O) 3.13 21.1 17.4 17.5 17.9 0.89", "O 138 (Ga3) 3.33 6.13 6.09 5.75 6.29 0.27", "O 135 (Ga3) 3.39 3.06 2.88 2.67 2.95 0.42", "Ga 41 (4 O) 3.56 20.5 23.9 24.0 24.6 0.35", "O 176 (Ga3, was Ga4) 3.60 -4.60 5.00 4.79 5.13 0.80", "Ga 38 (4 O, was 5 O) 3.67 10.3 16.6 16.6 17.1 0.07", "O 116 (Ga3) 3.68 5.45 5.42 5.16 5.56 0.51", "O 118 (Ga3) 3.68 5.01 4.96 4.73 5.07 0.47", "O 102 (Ga3) 3.76 4.78 4.73 4.51 4.80 0.40", "Ga 20 (5 O, was 6 O) 3.78 -8.1 -8.6 -8.6 -8.8 0.89", "Ga 40 (4 O) 3.85 14.7 18.8 18.9 19.4 0.39", "Ga 22 (5 O) 3.91 -19.8 -23.2 -23.4 -24.0 0.62"]}, "run_times": ["r²SCAN ground state, with core levels and field gradients, in VASP, 2 runs (179 to 180 atoms): 539 to 821 s each on 16 vCPUs (AMD EPYC, Intel Xeon).", "LAK ground state, with core levels and field gradients, in VASP (179 atoms): 701 s on 16 vCPUs (Intel Xeon).", "HSE06 ground state, with core levels and field gradients, in VASP (179 atoms): 3,160 s on 16 vCPUs (AMD EPYC)."]}